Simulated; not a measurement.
{"series": "Crystals of V with 1 ligand bound by 1 O, 2 ligands bound by 2 O", "what_changes": "the ligands, or the crystal's form", "about": "These values are gathered from the members' own records, and the series may have further members that aren't given here. A pair of members is compared in the methods that have both. The methods disagree on it if two put it in opposite orders, each by more than any stated margin, and it's otherwise too close to tell if one is within that margin. Signs are counted likewise. A percentage is null where the mean size is within the margin. Agreement between methods doesn't show that they're right.", "quantities": [{"quantity": "the static energy of sublimation, in kJ/mol", "methods_and_checks": ["Plane-wave PAW DFT in VASP 6.6.1, at 520 eV, without spin–orbit coupling. rev-vdW-DF2 relaxed the crystal, with its cell and in its starting symmetry unless a mode at Γ proved clearly unstable, and the free molecule. r²SCAN-D4, r²SCAN+rVV10 and, in all but the dearest crystals, PBE0-D4 are single points on those structures. The compound is taken to stay this crystal and to evaporate whole: melting, other crystal forms, the loss of a ligand and decomposition weren't calculated, so a value doesn't show that it can be sublimed. In a check against measurements, rev-vdW-DF2 met our marks for enthalpies and temperatures, but missed our mark for changes between like compounds. They're mostly halides, carbonyls, cyclopentadienyls and β-diketonates, with no amide or alkoxide. Some vibrations, single points and gases' shapes were redone after its first scores. On 69 measured crystals the enthalpy's mean error was 13% in rev-vdW-DF2, 13% in r²SCAN-D4, 19% in r²SCAN+rVV10 and 11% in PBE0-D4, with biases of +8%, +3%, +17% and +3%. Part of that is the measurements', as two of one compound differ by 13% on average, in the 39 that have several. In rev-vdW-DF2 the change between 92 like pairs was off by 14 kJ/mol (81% of its mean size), with the right sign in 40 of the 53 changes of 10 kJ/mol or more. On 29, the kelvins at which a measured pressure is reached were off by 8%, 12%, 8% and 12%, in that order of methods, and the pressures by a mean 1.0, 1.6, 1.0 and 1.7 powers of ten. For the 16 metal-organics, hypothetical packings included, log10 of the calculated pressure over the measured one averaged +1.2, +1.9, +0.1 and +2.4, and 9 M(acac)3's entropies of sublimation were 12 to 20% too high, which r²SCAN+rVV10's high enthalpies offset. Hypothetical packings were off by 24% in 25 enthalpies and 15% in 6 temperatures, in rev-vdW-DF2. The worst temperature, ZrBr4's, was off by -44%."], "members": [{"member": "V(acac)2O (acac is CC(=O)C=C(C)[O-]) in P-1, COD 8000027", "rev-vdW-DF2": 141.8, "r²SCAN-D4": 138.7, "r²SCAN+rVV10": 153.9, "PBE0-D4": 132.9}, {"member": "V(thd)2O (thd is CC(C)(C)C(=O)C=C([O-])C(C)(C)C) in P2_1, COD 2200349", "rev-vdW-DF2": 149.1, "r²SCAN-D4": 132.4, "r²SCAN+rVV10": 153.9, "PBE0-D4": 125.4}], "agreement": {"margin": 2.0, "all methods": {"on_each_member's_sign": {"agree": 2, "disagree": 0}, "on_each_pair's_order": {"agree": 0, "disagree": 1}}, "r²SCAN-D4 against rev-vdW-DF2": {"on_each_member's_sign": {"agree": 2, "disagree": 0}, "on_each_pair's_order": {"agree": 0, "disagree": 1}, "mean_difference": -9.9, "mean_absolute_difference_as_percent_of_the_mean_size": 6.8, "mean_absolute_difference_in_changes_between_members_as_percent_of_their_mean_size": 186.3}, "r²SCAN+rVV10 against rev-vdW-DF2": {"on_each_member's_sign": {"agree": 2, "disagree": 0}, "on_each_pair's_order": {"agree": 0, "disagree": 0, "too_close_to_tell": 1}, "mean_difference": 8.45, "mean_absolute_difference_as_percent_of_the_mean_size": 5.8, "mean_absolute_difference_in_changes_between_members_as_percent_of_their_mean_size": 100.0}, "PBE0-D4 against rev-vdW-DF2": {"on_each_member's_sign": {"agree": 2, "disagree": 0}, "on_each_pair's_order": {"agree": 0, "disagree": 1}, "mean_difference": -16.3, "mean_absolute_difference_as_percent_of_the_mean_size": 11.2, "mean_absolute_difference_in_changes_between_members_as_percent_of_their_mean_size": 202.7}}}]}